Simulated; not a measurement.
{"material": "amorphous Hf₀.₆B₀.₄O₁.₈ on GaN", "family": "amorphous insulators on GaN and silicon carbide", "design": {"channel": "GaN", "host": "Hf", "guest": "B", "share": 0.4, "nitrogen": 0}, "what": "one periodic stack of amorphous Hf₀.₆B₀.₄O₁.₈ and GaN(0001), with two interfaces", "formula": "Ga120Hf24B16H18N120O81", "method": "Quenched from the melt with the learned potential PET-MAD, and partly relaxed in r²SCAN with the channel's inner planes held. The barriers use this stack's line-up, HSE06 edges for the channel, and dielectric-dependent PBE0 edges for the vibrating glass. The channel is two mirrored halves, whose backs are capped with hydrogen and face each other across a gap.", "check_against_measurements": {"summary": "Barriers for holes were compared with 18 photoemission values from three groups, mostly of simple oxides on GaN. A change of insulator within one group's values was 0.63 eV off, against 1.03 eV for predicting no change, but among the metal oxides alone it was hardly better than predicting no change. Barriers for electrons failed the same check (1.6 eV off, no better than no change), and oxynitrides, the interface's own dipole and the other properties are unchecked.", "properties": {"barrier for holes": {"bar": "missed, with an error in a change of 0.63 eV, where 0.5 was allowed and predicting no change gives 1.03", "least_change_taken_as_resolved": "0.65 eV"}}, "failed": {"barrier for electrons": "an error in a change of 1.63 eV, against a bar of 0.50 and 1.60 for predicting no change"}}, "known_limit": "Against 12 measured cases on GaN and SiC, ten of this method's conduction edges were within about 0.8 eV, as often high as low. MgO's was about 3 eV too low, and that of an oxide of Al and Ti 1.5 eV too high. So a change in the barrier for electrons between insulators was no better than predicting none.", "caveats": ["By our own rule, a cell is partly crystallised if its cations' strongest Bragg peak is over half a perfect crystal's. Glassy ones have 0.15 to 0.4 of it, and some lie between.", "The hybrid's gaps of these glasses can miss those of real films by about 2 eV either way. Silica's is 9.9 eV against a measured 8.9 (Afanas'ev and Stesmans, 2000), and MgO's barriers on GaN are 2.3 eV for holes and 0.1 for electrons, against a measured 1.2 and 2.8 (Supardan and colleagues, 2019)."], "against_photoemission": "This very pair wasn't compared. In the check's HfO₂ on GaN, the barrier for holes is 0.31 eV above the median of 2 series of measurements (whose values span 1.3 eV). This design may miss by another amount.", "quench_ps": 13.8, "partly_crystallised": false, "strongest_bragg_peak_of_the_cations": 0.188, "barriers_ev": {"electrons": 2.368, "holes": 1.488}, "r2scan_gap_at_one_k_point_ev": 2.084, "largest_force_left_ev_angstrom": 0.116, "structure_from_learned_potential": {"lattice_angstrom": [[9.567, 5.524, 0.0], [-9.567, 5.524, 0.0], [0.0, 0.0, 45.571]], "sites_fractional": [["Ga", 0.9957, 0.4985, 0.6143], ["Ga", 0.1608, 0.8305, 0.6168], ["Ga", 0.9909, 0.9944, 0.6166], ["Ga", 0.1617, 0.3317, 0.6143], ["Ga", 0.3316, 0.6672, 0.6134], ["Ga", 0.3337, 0.1647, 0.614], ["Ga", 0.4976, 0.5005, 0.6133], ["Ga", 0.6643, 0.8379, 0.6181], ["Ga", 0.4957, 0.0027, 0.6154], ["Ga", 0.6703, 0.3389, 0.6148], ["Ga", 0.8304, 0.6694, 0.6155], ["Ga", 0.831, 0.1624, 0.6158], ["N", 0.1636, 0.6656, 0.6018], ["N", 0.3283, 0.9966, 0.6013], ["N", 0.1642, 0.1639, 0.6031], ["N", 0.3296, 0.4986, 0.6006], ["N", 0.4979, 0.8373, 0.6019], ["N", 0.4995, 0.3334, 0.6009], ["N", 0.6624, 0.6708, 0.6022], ["N", 0.8276, 0.9979, 0.6007], ["N", 0.6647, 0.1675, 0.6027], ["N", 0.8327, 0.503, 0.6003], ["N", 0.9985, 0.8333, 0.6014], ["N", 0.9955, 0.3311, 0.6009], ["Ga", 0.166, 0.6669, 0.5587], ["Ga", 0.3324, 0.9987, 0.5586], ["Ga", 0.1656, 0.1655, 0.5592], ["Ga", 0.3327, 0.4997, 0.558], ["Ga", 0.501, 0.8345, 0.5589], ["Ga", 0.5003, 0.3333, 0.5582], ["Ga", 0.6669, 0.6685, 0.5591], ["Ga", 0.8323, 0.9994, 0.5587], ["Ga", 0.6668, 0.1667, 0.5591], ["Ga", 0.8334, 0.5007, 0.5582], ["Ga", 0.0, 0.8334, 0.559], ["Ga", 0.9989, 0.3328, 0.5584], ["N", 0.0, 0.5, 0.5446], ["N", 0.1667, 0.8333, 0.5446], ["N", 0.0, 0.0, 0.5446], ["N", 0.1667, 0.3333, 0.5446], ["N", 0.3333, 0.6667, 0.5446], ["N", 0.3333, 0.1667, 0.5446], ["N", 0.5, 0.5, 0.5446], ["N", 0.6667, 0.8333, 0.5446], ["N", 0.5, 0.0, 0.5446], ["N", 0.6667, 0.3333, 0.5446], ["N", 0.8333, 0.6667, 0.5446], ["N", 0.8333, 0.1667, 0.5446], ["Ga", 0.0, 0.5, 0.5017], ["Ga", 0.1667, 0.8333, 0.5017], ["Ga", 0.0, 0.0, 0.5017], ["Ga", 0.1667, 0.3333, 0.5017], ["Ga", 0.3333, 0.6667, 0.5017], ["Ga", 0.3333, 0.1667, 0.5017], ["Ga", 0.5, 0.5, 0.5017], ["Ga", 0.6667, 0.8333, 0.5017], ["Ga", 0.5, 0.0, 0.5017], ["Ga", 0.6667, 0.3333, 0.5017], ["Ga", 0.8333, 0.6667, 0.5017], ["Ga", 0.8333, 0.1667, 0.5017], ["N", 0.1667, 0.6667, 0.4877], ["N", 0.3333, 1.0, 0.4877], ["N", 0.1667, 0.1667, 0.4877], ["N", 0.3333, 0.5, 0.4877], ["N", 0.5, 0.8333, 0.4877], ["N", 0.5, 0.3333, 0.4877], ["N", 0.6667, 0.6667, 0.4877], ["N", 0.8333, 1.0, 0.4877], ["N", 0.6667, 0.1667, 0.4877], ["N", 0.8333, 0.5, 0.4877], ["N", 0.0, 0.8333, 0.4877], ["N", 1.0, 0.3333, 0.4877], ["Ga", 0.1667, 0.6667, 0.4447], ["Ga", 0.3333, 1.0, 0.4447], ["Ga", 0.1667, 0.1667, 0.4447], ["Ga", 0.3333, 0.5, 0.4447], ["Ga", 0.5, 0.8333, 0.4447], ["Ga", 0.5, 0.3333, 0.4447], ["Ga", 0.6667, 0.6667, 0.4447], ["Ga", 0.8333, 1.0, 0.4447], ["Ga", 0.6667, 0.1667, 0.4447], ["Ga", 0.8333, 0.5, 0.4447], ["Ga", 0.0, 0.8333, 0.4447], ["Ga", 1.0, 0.3333, 0.4447], ["N", 0.0, 0.5, 0.4307], ["N", 0.1667, 0.8333, 0.4307], ["N", 0.0, 0.0, 0.4307], ["N", 0.1667, 0.3333, 0.4307], ["N", 0.3333, 0.6667, 0.4307], ["N", 0.3333, 0.1667, 0.4307], ["N", 0.5, 0.5, 0.4307], ["N", 0.6667, 0.8333, 0.4307], ["N", 0.5, 0.0, 0.4307], ["N", 0.6667, 0.3333, 0.4307], ["N", 0.8333, 0.6667, 0.4307], ["N", 0.8333, 0.1667, 0.4307], ["Ga", 0.0, 0.5, 0.3877], ["Ga", 0.1667, 0.8333, 0.3877], ["Ga", 0.0, 0.0, 0.3877], ["Ga", 0.1667, 0.3333, 0.3877], ["Ga", 0.3333, 0.6667, 0.3877], ["Ga", 0.3333, 0.1667, 0.3877], ["Ga", 0.5, 0.5, 0.3877], ["Ga", 0.6667, 0.8333, 0.3877], ["Ga", 0.5, 0.0, 0.3877], ["Ga", 0.6667, 0.3333, 0.3877], ["Ga", 0.8333, 0.6667, 0.3877], ["Ga", 0.8333, 0.1667, 0.3877], ["N", 0.1667, 0.6667, 0.3737], ["N", 0.3333, 1.0, 0.3737], ["N", 0.1667, 0.1667, 0.3737], ["N", 0.3333, 0.5, 0.3737], ["N", 0.5, 0.8333, 0.3737], ["N", 0.5, 0.3333, 0.3737], ["N", 0.6667, 0.6667, 0.3737], ["N", 0.8333, 1.0, 0.3737], ["N", 0.6667, 0.1667, 0.3737], ["N", 0.8333, 0.5, 0.3737], ["N", 0.0, 0.8333, 0.3737], ["N", 1.0, 0.3333, 0.3737], ["H", 0.3333, 1.0, 0.3513], ["H", 0.1667, 0.1667, 0.3513], ["H", 0.3333, 0.5, 0.3513], ["H", 0.5, 0.8333, 0.3513], ["H", 0.6667, 0.6667, 0.3513], ["H", 0.6667, 0.1667, 0.3513], ["H", 0.8333, 0.5, 0.3513], ["H", 0.0, 0.8333, 0.3513], ["H", 1.0, 0.3333, 0.3513], ["Ga", 0.9956, 0.4884, 0.0032], ["Ga", 0.173, 0.8385, 0.0032], ["Ga", 0.0072, 0.9984, 0.9998], ["Ga", 0.1715, 0.3333, 0.9996], ["Ga", 0.3264, 0.6633, 0.9976], ["Ga", 0.342, 0.1672, 0.0015], ["Ga", 0.5082, 0.5046, 0.0018], ["Ga", 0.6671, 0.8247, 0.001], ["Ga", 0.5032, 0.9959, 0.0009], ["Ga", 0.6661, 0.3284, 0.999], ["Ga", 0.8497, 0.6712, 0.9989], ["Ga", 0.8354, 0.1634, 0.9995], ["N", 0.1617, 0.6631, 0.0147], ["N", 0.3409, 0.0013, 0.0154], ["N", 0.1732, 0.1668, 0.0135], ["N", 0.337, 0.5025, 0.0133], ["N", 0.4987, 0.825, 0.0137], ["N", 0.5048, 0.3358, 0.0143], ["N", 0.6806, 0.6681, 0.0146], ["N", 0.8357, 0.9957, 0.0126], ["N", 0.6694, 0.165, 0.0142], ["N", 0.8302, 0.4962, 0.0134], ["N", 0.0054, 0.835, 0.0162], ["N", 0.0021, 0.3258, 0.0148], ["Ga", 0.1666, 0.6663, 0.0573], ["Ga", 0.3346, 0.0004, 0.0578], ["Ga", 0.1673, 0.1667, 0.0566], ["Ga", 0.3335, 0.5009, 0.0564], ["Ga", 0.4992, 0.8315, 0.0566], ["Ga", 0.5012, 0.3338, 0.0571], ["Ga", 0.6694, 0.6674, 0.0572], ["Ga", 0.8339, 0.9996, 0.0563], ["Ga", 0.6672, 0.1668, 0.0568], ["Ga", 0.832, 0.4999, 0.0567], ["Ga", 0.9999, 0.8333, 0.0578], ["Ga", 0.0002, 0.3316, 0.0574], ["N", 0.0, 0.5, 0.071], ["N", 0.1667, 0.8333, 0.071], ["N", 0.0, 0.0, 0.071], ["N", 0.1667, 0.3333, 0.071], ["N", 0.3333, 0.6667, 0.071], ["N", 0.3333, 0.1667, 0.071], ["N", 0.5, 0.5, 0.071], ["N", 0.6667, 0.8333, 0.071], ["N", 0.5, 0.0, 0.071], ["N", 0.6667, 0.3333, 0.071], ["N", 0.8333, 0.6667, 0.071], ["N", 0.8333, 0.1667, 0.071], ["Ga", 0.0, 0.5, 0.114], ["Ga", 0.1667, 0.8333, 0.114], ["Ga", 0.0, 0.0, 0.114], ["Ga", 0.1667, 0.3333, 0.114], ["Ga", 0.3333, 0.6667, 0.114], ["Ga", 0.3333, 0.1667, 0.114], ["Ga", 0.5, 0.5, 0.114], ["Ga", 0.6667, 0.8333, 0.114], ["Ga", 0.5, 0.0, 0.114], ["Ga", 0.6667, 0.3333, 0.114], ["Ga", 0.8333, 0.6667, 0.114], ["Ga", 0.8333, 0.1667, 0.114], ["N", 0.1667, 0.6667, 0.128], ["N", 0.3333, 1.0, 0.128], ["N", 0.1667, 0.1667, 0.128], ["N", 0.3333, 0.5, 0.128], ["N", 0.5, 0.8333, 0.128], ["N", 0.5, 0.3333, 0.128], ["N", 0.6667, 0.6667, 0.128], ["N", 0.8333, 1.0, 0.128], ["N", 0.6667, 0.1667, 0.128], ["N", 0.8333, 0.5, 0.128], ["N", 0.0, 0.8333, 0.128], ["N", 1.0, 0.3333, 0.128], ["Ga", 0.1667, 0.6667, 0.171], ["Ga", 0.3333, 1.0, 0.171], ["Ga", 0.1667, 0.1667, 0.171], ["Ga", 0.3333, 0.5, 0.171], ["Ga", 0.5, 0.8333, 0.171], ["Ga", 0.5, 0.3333, 0.171], ["Ga", 0.6667, 0.6667, 0.171], ["Ga", 0.8333, 1.0, 0.171], ["Ga", 0.6667, 0.1667, 0.171], ["Ga", 0.8333, 0.5, 0.171], ["Ga", 0.0, 0.8333, 0.171], ["Ga", 1.0, 0.3333, 0.171], ["N", 0.0, 0.5, 0.185], ["N", 0.1667, 0.8333, 0.185], ["N", 0.0, 0.0, 0.185], ["N", 0.1667, 0.3333, 0.185], ["N", 0.3333, 0.6667, 0.185], ["N", 0.3333, 0.1667, 0.185], ["N", 0.5, 0.5, 0.185], ["N", 0.6667, 0.8333, 0.185], ["N", 0.5, 0.0, 0.185], ["N", 0.6667, 0.3333, 0.185], ["N", 0.8333, 0.6667, 0.185], ["N", 0.8333, 0.1667, 0.185], ["Ga", 0.0, 0.5, 0.228], ["Ga", 0.1667, 0.8333, 0.228], ["Ga", 0.0, 0.0, 0.228], ["Ga", 0.1667, 0.3333, 0.228], ["Ga", 0.3333, 0.6667, 0.228], ["Ga", 0.3333, 0.1667, 0.228], ["Ga", 0.5, 0.5, 0.228], ["Ga", 0.6667, 0.8333, 0.228], ["Ga", 0.5, 0.0, 0.228], ["Ga", 0.6667, 0.3333, 0.228], ["Ga", 0.8333, 0.6667, 0.228], ["Ga", 0.8333, 0.1667, 0.228], ["N", 0.1667, 0.6667, 0.242], ["N", 0.3333, 1.0, 0.242], ["N", 0.1667, 0.1667, 0.242], ["N", 0.3333, 0.5, 0.242], ["N", 0.5, 0.8333, 0.242], ["N", 0.5, 0.3333, 0.242], ["N", 0.6667, 0.6667, 0.242], ["N", 0.8333, 1.0, 0.242], ["N", 0.6667, 0.1667, 0.242], ["N", 0.8333, 0.5, 0.242], ["N", 0.0, 0.8333, 0.242], ["N", 1.0, 0.3333, 0.242], ["H", 0.3333, 1.0, 0.2644], ["H", 0.1667, 0.1667, 0.2644], ["H", 0.3333, 0.5, 0.2644], ["H", 0.5, 0.8333, 0.2644], ["H", 0.6667, 0.6667, 0.2644], ["H", 0.6667, 0.1667, 0.2644], ["H", 0.8333, 0.5, 0.2644], ["H", 0.0, 0.8333, 0.2644], ["H", 1.0, 0.3333, 0.2644], ["Hf", 0.8656, 0.5485, 0.6816], ["O", 0.5079, 0.3849, 0.7498], ["O", 0.9683, 0.4643, 0.9626], ["O", 0.4501, 0.9944, 0.7485], ["Hf", 0.575, 0.8947, 0.7543], ["O", 0.8991, 0.3618, 0.7976], ["O", 0.6463, 0.296, 0.9576], ["O", 0.9883, 0.2638, 0.9065], ["O", 0.4199, 0.5415, 0.8755], ["O", 0.079, 0.977, 0.8338], ["O", 0.7344, 0.0948, 0.7699], ["B", 0.1331, 0.0821, 0.7226], ["O", 0.2692, 0.5738, 0.8448], ["O", 0.7632, 0.379, 0.8959], ["Hf", 0.099, 0.6529, 0.945], ["O", 0.9333, 0.7105, 0.96], ["B", 0.1636, 0.7842, 0.684], ["O", 0.3521, 0.6666, 0.6541], ["Hf", 0.3212, 0.4996, 0.6779], ["O", 0.1779, 0.8614, 0.962], ["O", 0.3801, 0.1664, 0.6547], ["O", 0.7978, 0.8108, 0.71], ["O", 0.3913, 0.1687, 0.9615], ["B", 0.6674, 0.4394, 0.7403], ["O", 0.3616, 0.7436, 0.7615], ["B", 0.0048, 0.1856, 0.8848], ["O", 0.6759, 0.4664, 0.7083], ["O", 0.1539, 0.4879, 0.7976], ["O", 0.0143, 0.5536, 0.9084], ["O", 0.2452, 0.1154, 0.7367], ["Hf", 0.8297, 0.2663, 0.7416], ["O", 0.8824, 0.1674, 0.7128], ["B", 0.4324, 0.5477, 0.9056], ["O", 0.2314, 0.2301, 0.9228], ["Hf", 0.2579, 0.0735, 0.9237], ["Hf", 0.1786, 0.3428, 0.826], ["O", 0.1644, 0.8325, 0.6564], ["O", 0.155, 0.4487, 0.705], ["O", 0.288, 0.8204, 0.6977], ["Hf", 0.8859, 0.572, 0.8767], ["O", 0.8004, 0.9765, 0.8227], ["O", 0.3023, 0.8924, 0.8309], ["O", 0.5182, 0.9202, 0.7991], ["B", 0.039, 0.855, 0.9515], ["O", 0.3059, 0.2741, 0.8285], ["O", 0.6618, 0.3022, 0.7474], ["Hf", 0.1608, 0.6795, 0.8326], ["O", 0.4834, 0.1727, 0.9166], ["O", 0.2674, 0.6601, 0.9597], ["O", 0.645, 0.7939, 0.9587], ["Hf", 0.8274, 0.9729, 0.6857], ["O", 0.1544, 0.3509, 0.6548], ["B", 0.4338, 0.0969, 0.6711], ["O", 0.2381, 0.0414, 0.8803], ["O", 0.054, 0.1991, 0.7977], ["Hf", 0.0167, 0.9015, 0.8769], ["O", 0.7625, 0.5573, 0.7552], ["Hf", 0.6216, 0.1952, 0.8789], ["Hf", 0.873, 0.3191, 0.9275], ["B", 0.4114, 0.4151, 0.7374], ["O", 0.7581, 0.5386, 0.8376], ["O", 0.0372, 0.9753, 0.961], ["O", 0.6031, 0.0115, 0.8588], ["O", 0.8172, 0.1511, 0.9592], ["Hf", 0.9662, 0.9952, 0.8022], ["O", 0.4924, 0.1992, 0.8515], ["Hf", 0.6946, 0.0641, 0.8159], ["O", 0.163, 0.3332, 0.9601], ["O", 0.6773, 0.3616, 0.6553], ["O", 0.0259, 0.4281, 0.7544], ["O", 0.0766, 0.8731, 0.9198], ["B", 0.5173, 0.2166, 0.9458], ["O", 0.8467, 0.7204, 0.886], ["B", 0.7888, 0.6405, 0.8207], ["O", 0.937, 0.9623, 0.654], ["Hf", 0.5255, 0.3559, 0.6784], ["O", 0.7104, 0.1373, 0.911], ["O", 0.0405, 0.6992, 0.6988], ["O", 0.6232, 0.9395, 0.7117], ["O", 0.6566, 0.7809, 0.7646], ["O", 0.5361, 0.8716, 0.9022], ["B", 0.5818, 0.6548, 0.9469], ["O", 0.8653, 0.385, 0.7056], ["B", 0.2362, 0.345, 0.9357], ["O", 0.4876, 0.7677, 0.8549], ["B", 0.5437, 0.8824, 0.8728], ["O", 0.509, 0.9794, 0.9611], ["O", 0.6424, 0.8612, 0.6582], ["Hf", 0.3279, 0.8884, 0.7863], ["O", 0.0574, 0.2544, 0.8588], ["Hf", 0.306, 0.0959, 0.8356], ["O", 0.4689, 0.1578, 0.699], ["O", 0.1375, 0.7204, 0.7923], ["B", 0.3948, 0.6291, 0.859], ["B", 0.8768, 0.3715, 0.8277], ["O", 0.3194, 0.4724, 0.9229], ["O", 0.0652, 0.7396, 0.8611], ["Hf", 0.4416, 0.1629, 0.7479], ["Hf", 0.647, 0.9739, 0.9376], ["O", 0.4059, 0.6557, 0.7097], ["O", 0.3347, 0.4504, 0.7546], ["O", 0.3562, 0.0889, 0.7894], ["O", 0.9674, 0.4866, 0.8428], ["O", 0.8454, 0.1573, 0.6561], ["Hf", 0.9761, 0.3228, 0.6798], ["O", 0.5443, 0.5394, 0.9628], ["O", 0.7645, 0.2563, 0.8393], ["O", 0.0419, 0.0688, 0.7052], ["O", 0.9686, 0.0485, 0.8882], ["O", 0.4662, 0.47, 0.654], ["Hf", 0.4669, 0.8346, 0.6834], ["Hf", 0.8076, 0.7568, 0.7498], ["O", 0.8307, 0.748, 0.8052], ["O", 0.5586, 0.6422, 0.9174], ["O", 0.9742, 0.4801, 0.655], ["O", 0.9788, 0.927, 0.7631], ["Hf", 0.2492, 0.5601, 0.7424], ["B", 0.0297, 0.4302, 0.7843], ["O", 0.8155, 0.6487, 0.6545], ["O", 0.476, 0.0104, 0.6587], ["O", 0.3926, 0.3964, 0.7074]]}, "structure_after_r2scan": {"lattice_angstrom": [[9.567, 5.524, 0.0], [-9.567, 5.524, 0.0], [0.0, 0.0, 45.571]], "sites_fractional": [["Ga", 0.9941, 0.4971, 0.6145], ["Ga", 0.1597, 0.8284, 0.6168], ["Ga", 0.9899, 0.9929, 0.6168], ["Ga", 0.1607, 0.3312, 0.6144], ["Ga", 0.3311, 0.6653, 0.6141], ["Ga", 0.3319, 0.1621, 0.6139], ["Ga", 0.4955, 0.4981, 0.6139], ["Ga", 0.6629, 0.8362, 0.6188], ["Ga", 0.4945, 0.0001, 0.6156], ["Ga", 0.6684, 0.3372, 0.6149], ["Ga", 0.8292, 0.6675, 0.6155], ["Ga", 0.8301, 0.1609, 0.6155], ["N", 0.1631, 0.6637, 0.602], ["N", 0.3274, 0.9943, 0.6013], ["N", 0.163, 0.1629, 0.6033], ["N", 0.3287, 0.4974, 0.6006], ["N", 0.497, 0.8354, 0.6021], ["N", 0.4977, 0.3316, 0.6009], ["N", 0.6606, 0.6687, 0.6025], ["N", 0.8264, 0.9955, 0.6008], ["N", 0.6631, 0.1658, 0.6027], ["N", 0.8314, 0.5012, 0.6003], ["N", 0.9975, 0.8319, 0.6015], ["N", 0.9947, 0.3305, 0.6008], ["Ga", 0.166, 0.6666, 0.559], ["Ga", 0.3324, 0.9984, 0.5586], ["Ga", 0.1654, 0.1655, 0.5593], ["Ga", 0.3327, 0.4997, 0.5582], ["Ga", 0.5009, 0.8342, 0.5592], ["Ga", 0.5002, 0.3333, 0.5584], ["Ga", 0.6665, 0.6682, 0.5594], ["Ga", 0.832, 0.9989, 0.5589], ["Ga", 0.6665, 0.1665, 0.5592], ["Ga", 0.8333, 0.5006, 0.5583], ["Ga", 0.9999, 0.8333, 0.5591], ["Ga", 0.9989, 0.3329, 0.5585], ["N", 0.0, 0.5, 0.5446], ["N", 0.1667, 0.8333, 0.5446], ["N", 0.0, 0.0, 0.5446], ["N", 0.1667, 0.3333, 0.5446], ["N", 0.3333, 0.6667, 0.5446], ["N", 0.3333, 0.1667, 0.5446], ["N", 0.5, 0.5, 0.5446], ["N", 0.6667, 0.8333, 0.5446], ["N", 0.5, 0.0, 0.5446], ["N", 0.6667, 0.3333, 0.5446], ["N", 0.8333, 0.6667, 0.5446], ["N", 0.8333, 0.1667, 0.5446], ["Ga", 0.0, 0.5, 0.5017], ["Ga", 0.1667, 0.8333, 0.5017], ["Ga", 0.0, 0.0, 0.5017], ["Ga", 0.1667, 0.3333, 0.5017], ["Ga", 0.3333, 0.6667, 0.5017], ["Ga", 0.3333, 0.1667, 0.5017], ["Ga", 0.5, 0.5, 0.5017], ["Ga", 0.6667, 0.8333, 0.5017], ["Ga", 0.5, 0.0, 0.5017], ["Ga", 0.6667, 0.3333, 0.5017], ["Ga", 0.8333, 0.6667, 0.5017], ["Ga", 0.8333, 0.1667, 0.5017], ["N", 0.1667, 0.6667, 0.4877], ["N", 0.3333, 1.0, 0.4877], ["N", 0.1667, 0.1667, 0.4877], ["N", 0.3333, 0.5, 0.4877], ["N", 0.5, 0.8333, 0.4877], ["N", 0.5, 0.3333, 0.4877], ["N", 0.6667, 0.6667, 0.4877], ["N", 0.8333, 1.0, 0.4877], ["N", 0.6667, 0.1667, 0.4877], ["N", 0.8333, 0.5, 0.4877], ["N", 0.0, 0.8333, 0.4877], ["N", 1.0, 0.3333, 0.4877], ["Ga", 0.1667, 0.6667, 0.4447], ["Ga", 0.3333, 1.0, 0.4447], ["Ga", 0.1667, 0.1667, 0.4447], ["Ga", 0.3333, 0.5, 0.4447], ["Ga", 0.5, 0.8333, 0.4447], ["Ga", 0.5, 0.3333, 0.4447], ["Ga", 0.6667, 0.6667, 0.4447], ["Ga", 0.8333, 1.0, 0.4447], ["Ga", 0.6667, 0.1667, 0.4447], ["Ga", 0.8333, 0.5, 0.4447], ["Ga", 0.0, 0.8333, 0.4447], ["Ga", 1.0, 0.3333, 0.4447], ["N", 0.0, 0.5, 0.4307], ["N", 0.1667, 0.8333, 0.4307], ["N", 0.0, 0.0, 0.4307], ["N", 0.1667, 0.3333, 0.4307], ["N", 0.3333, 0.6667, 0.4307], ["N", 0.3333, 0.1667, 0.4307], ["N", 0.5, 0.5, 0.4307], ["N", 0.6667, 0.8333, 0.4307], ["N", 0.5, 0.0, 0.4307], ["N", 0.6667, 0.3333, 0.4307], ["N", 0.8333, 0.6667, 0.4307], ["N", 0.8333, 0.1667, 0.4307], ["Ga", 0.0, 0.5, 0.3877], ["Ga", 0.1667, 0.8333, 0.3877], ["Ga", 0.0, 0.0, 0.3877], ["Ga", 0.1667, 0.3333, 0.3877], ["Ga", 0.3333, 0.6667, 0.3877], ["Ga", 0.3333, 0.1667, 0.3877], ["Ga", 0.5, 0.5, 0.3877], ["Ga", 0.6667, 0.8333, 0.3877], ["Ga", 0.5, 0.0, 0.3877], ["Ga", 0.6667, 0.3333, 0.3877], ["Ga", 0.8333, 0.6667, 0.3877], ["Ga", 0.8333, 0.1667, 0.3877], ["N", 0.1667, 0.6667, 0.3737], ["N", 0.3333, 1.0, 0.3737], ["N", 0.1667, 0.1667, 0.3737], ["N", 0.3333, 0.5, 0.3737], ["N", 0.5, 0.8333, 0.3737], ["N", 0.5, 0.3333, 0.3737], ["N", 0.6667, 0.6667, 0.3737], ["N", 0.8333, 1.0, 0.3737], ["N", 0.6667, 0.1667, 0.3737], ["N", 0.8333, 0.5, 0.3737], ["N", 0.0, 0.8333, 0.3737], ["N", 1.0, 0.3333, 0.3737], ["H", 0.3333, 1.0, 0.3513], ["H", 0.1667, 0.1667, 0.3513], ["H", 0.3333, 0.5, 0.3513], ["H", 0.5, 0.8333, 0.3513], ["H", 0.6667, 0.6667, 0.3513], ["H", 0.6667, 0.1667, 0.3513], ["H", 0.8333, 0.5, 0.3513], ["H", 0.0, 0.8333, 0.3513], ["H", 1.0, 0.3333, 0.3513], ["Ga", 0.9967, 0.4921, 0.0026], ["Ga", 0.1745, 0.8429, 0.003], ["Ga", 0.0072, 0.0015, 0.9997], ["Ga", 0.1714, 0.3349, 0.9994], ["Ga", 0.3273, 0.6673, 0.997], ["Ga", 0.3434, 0.1712, 0.0015], ["Ga", 0.512, 0.51, 0.0007], ["Ga", 0.6698, 0.8304, 0.0013], ["Ga", 0.505, 0.0003, 0.0012], ["Ga", 0.6672, 0.3316, 0.9987], ["Ga", 0.8498, 0.6738, 0.9991], ["Ga", 0.8365, 0.1677, 0.9992], ["N", 0.163, 0.6668, 0.0144], ["N", 0.3424, 0.0052, 0.0155], ["N", 0.1742, 0.1689, 0.0136], ["N", 0.3388, 0.5055, 0.0123], ["N", 0.4997, 0.8284, 0.0135], ["N", 0.5066, 0.3405, 0.014], ["N", 0.6821, 0.673, 0.0148], ["N", 0.8374, 0.0006, 0.0129], ["N", 0.6711, 0.1692, 0.0144], ["N", 0.8314, 0.4989, 0.0134], ["N", 0.0067, 0.8382, 0.0162], ["N", 0.0035, 0.3299, 0.0147], ["Ga", 0.1666, 0.6668, 0.0571], ["Ga", 0.3347, 0.0008, 0.0578], ["Ga", 0.1674, 0.1668, 0.0567], ["Ga", 0.3338, 0.5012, 0.056], ["Ga", 0.4991, 0.8319, 0.0566], ["Ga", 0.5015, 0.3347, 0.0569], ["Ga", 0.6695, 0.6678, 0.0572], ["Ga", 0.8342, 0.0004, 0.0564], ["Ga", 0.6675, 0.1674, 0.0569], ["Ga", 0.8321, 0.5, 0.0566], ["Ga", 1.0, 0.8336, 0.0578], ["Ga", 0.0002, 0.3321, 0.0572], ["N", 0.0, 0.5, 0.071], ["N", 0.1667, 0.8333, 0.071], ["N", 0.0, 0.0, 0.071], ["N", 0.1667, 0.3333, 0.071], ["N", 0.3333, 0.6667, 0.071], ["N", 0.3333, 0.1667, 0.071], ["N", 0.5, 0.5, 0.071], ["N", 0.6667, 0.8333, 0.071], ["N", 0.5, 0.0, 0.071], ["N", 0.6667, 0.3333, 0.071], ["N", 0.8333, 0.6667, 0.071], ["N", 0.8333, 0.1667, 0.071], ["Ga", 0.0, 0.5, 0.114], ["Ga", 0.1667, 0.8333, 0.114], ["Ga", 0.0, 0.0, 0.114], ["Ga", 0.1667, 0.3333, 0.114], ["Ga", 0.3333, 0.6667, 0.114], ["Ga", 0.3333, 0.1667, 0.114], ["Ga", 0.5, 0.5, 0.114], ["Ga", 0.6667, 0.8333, 0.114], ["Ga", 0.5, 0.0, 0.114], ["Ga", 0.6667, 0.3333, 0.114], ["Ga", 0.8333, 0.6667, 0.114], ["Ga", 0.8333, 0.1667, 0.114], ["N", 0.1667, 0.6667, 0.128], ["N", 0.3333, 1.0, 0.128], ["N", 0.1667, 0.1667, 0.128], ["N", 0.3333, 0.5, 0.128], ["N", 0.5, 0.8333, 0.128], ["N", 0.5, 0.3333, 0.128], ["N", 0.6667, 0.6667, 0.128], ["N", 0.8333, 1.0, 0.128], ["N", 0.6667, 0.1667, 0.128], ["N", 0.8333, 0.5, 0.128], ["N", 0.0, 0.8333, 0.128], ["N", 1.0, 0.3333, 0.128], ["Ga", 0.1667, 0.6667, 0.171], ["Ga", 0.3333, 1.0, 0.171], ["Ga", 0.1667, 0.1667, 0.171], ["Ga", 0.3333, 0.5, 0.171], ["Ga", 0.5, 0.8333, 0.171], ["Ga", 0.5, 0.3333, 0.171], ["Ga", 0.6667, 0.6667, 0.171], ["Ga", 0.8333, 1.0, 0.171], ["Ga", 0.6667, 0.1667, 0.171], ["Ga", 0.8333, 0.5, 0.171], ["Ga", 0.0, 0.8333, 0.171], ["Ga", 1.0, 0.3333, 0.171], ["N", 0.0, 0.5, 0.185], ["N", 0.1667, 0.8333, 0.185], ["N", 0.0, 0.0, 0.185], ["N", 0.1667, 0.3333, 0.185], ["N", 0.3333, 0.6667, 0.185], ["N", 0.3333, 0.1667, 0.185], ["N", 0.5, 0.5, 0.185], ["N", 0.6667, 0.8333, 0.185], ["N", 0.5, 0.0, 0.185], ["N", 0.6667, 0.3333, 0.185], ["N", 0.8333, 0.6667, 0.185], ["N", 0.8333, 0.1667, 0.185], ["Ga", 0.0, 0.5, 0.228], ["Ga", 0.1667, 0.8333, 0.228], ["Ga", 0.0, 0.0, 0.228], ["Ga", 0.1667, 0.3333, 0.228], ["Ga", 0.3333, 0.6667, 0.228], ["Ga", 0.3333, 0.1667, 0.228], ["Ga", 0.5, 0.5, 0.228], ["Ga", 0.6667, 0.8333, 0.228], ["Ga", 0.5, 0.0, 0.228], ["Ga", 0.6667, 0.3333, 0.228], ["Ga", 0.8333, 0.6667, 0.228], ["Ga", 0.8333, 0.1667, 0.228], ["N", 0.1667, 0.6667, 0.242], ["N", 0.3333, 1.0, 0.242], ["N", 0.1667, 0.1667, 0.242], ["N", 0.3333, 0.5, 0.242], ["N", 0.5, 0.8333, 0.242], ["N", 0.5, 0.3333, 0.242], ["N", 0.6667, 0.6667, 0.242], ["N", 0.8333, 1.0, 0.242], ["N", 0.6667, 0.1667, 0.242], ["N", 0.8333, 0.5, 0.242], ["N", 0.0, 0.8333, 0.242], ["N", 1.0, 0.3333, 0.242], ["H", 0.3333, 1.0, 0.2644], ["H", 0.1667, 0.1667, 0.2644], ["H", 0.3333, 0.5, 0.2644], ["H", 0.5, 0.8333, 0.2644], ["H", 0.6667, 0.6667, 0.2644], ["H", 0.6667, 0.1667, 0.2644], ["H", 0.8333, 0.5, 0.2644], ["H", 0.0, 0.8333, 0.2644], ["H", 1.0, 0.3333, 0.2644], ["Hf", 0.8587, 0.5432, 0.6821], ["O", 0.4929, 0.3636, 0.7493], ["O", 0.9734, 0.4698, 0.962], ["O", 0.446, 0.9845, 0.7507], ["Hf", 0.5731, 0.8862, 0.7557], ["O", 0.9145, 0.3285, 0.8039], ["O", 0.6464, 0.3005, 0.9577], ["O", 0.0038, 0.2776, 0.9053], ["O", 0.3913, 0.5284, 0.8801], ["O", 0.0779, 0.9727, 0.8339], ["O", 0.7348, 0.0878, 0.7701], ["B", 0.0811, 0.0214, 0.7338], ["O", 0.2682, 0.567, 0.8434], ["O", 0.7621, 0.3777, 0.8962], ["Hf", 0.0996, 0.6595, 0.9443], ["O", 0.9355, 0.7109, 0.9605], ["B", 0.1592, 0.7794, 0.6841], ["O", 0.3523, 0.6622, 0.6545], ["Hf", 0.3167, 0.4953, 0.6793], ["O", 0.1805, 0.8707, 0.9618], ["O", 0.3739, 0.1572, 0.6544], ["O", 0.7813, 0.7852, 0.7094], ["O", 0.3908, 0.1755, 0.9614], ["B", 0.653, 0.4198, 0.7402], ["O", 0.363, 0.7337, 0.7635], ["B", 0.0084, 0.1923, 0.8835], ["O", 0.6648, 0.4521, 0.7084], ["O", 0.1619, 0.4704, 0.7928], ["O", 0.0143, 0.5574, 0.9081], ["O", 0.2222, 0.0819, 0.7385], ["Hf", 0.814, 0.2506, 0.7394], ["O", 0.8793, 0.1605, 0.7113], ["B", 0.425, 0.5474, 0.9093], ["O", 0.2281, 0.2231, 0.9217], ["Hf", 0.258, 0.0681, 0.9243], ["Hf", 0.1865, 0.3398, 0.8253], ["O", 0.1575, 0.8246, 0.6563], ["O", 0.1496, 0.4423, 0.7067], ["O", 0.2846, 0.8154, 0.6974], ["Hf", 0.8785, 0.5718, 0.8768], ["O", 0.8126, 0.9783, 0.8207], ["O", 0.3057, 0.8865, 0.8338], ["O", 0.5254, 0.9191, 0.801], ["B", 0.0354, 0.8564, 0.9516], ["O", 0.3143, 0.2752, 0.8317], ["O", 0.6502, 0.2868, 0.7468], ["Hf", 0.1618, 0.681, 0.8359], ["O", 0.4849, 0.169, 0.9173], ["O", 0.2688, 0.6668, 0.959], ["O", 0.6517, 0.8079, 0.9589], ["Hf", 0.8334, 0.9664, 0.6874], ["O", 0.1517, 0.3526, 0.6548], ["B", 0.4254, 0.0859, 0.671], ["O", 0.2369, 0.0355, 0.881], ["O", 0.0769, 0.1905, 0.796], ["Hf", 0.013, 0.9024, 0.8773], ["O", 0.745, 0.5409, 0.7555], ["Hf", 0.6217, 0.1886, 0.8799], ["Hf", 0.8814, 0.324, 0.9266], ["B", 0.4004, 0.3995, 0.7371], ["O", 0.7662, 0.5478, 0.8357], ["O", 0.0271, 0.9728, 0.9608], ["O", 0.6066, 0.0054, 0.8586], ["O", 0.8164, 0.1558, 0.9591], ["Hf", 0.9747, 0.9907, 0.8008], ["O", 0.4975, 0.1891, 0.8507], ["Hf", 0.7053, 0.0674, 0.816], ["O", 0.1478, 0.3106, 0.9603], ["O", 0.6699, 0.3579, 0.6552], ["O", 0.0006, 0.4069, 0.756], ["O", 0.0715, 0.8701, 0.9199], ["B", 0.5174, 0.2187, 0.9462], ["O", 0.8394, 0.7214, 0.8854], ["B", 0.8055, 0.6438, 0.817], ["O", 0.9398, 0.9627, 0.6546], ["Hf", 0.5149, 0.3447, 0.6784], ["O", 0.7289, 0.1392, 0.9095], ["O", 0.0352, 0.6946, 0.6991], ["O", 0.6206, 0.9334, 0.7134], ["O", 0.6669, 0.7811, 0.7655], ["O", 0.5105, 0.8893, 0.9034], ["B", 0.5892, 0.6694, 0.9471], ["O", 0.8596, 0.3787, 0.7052], ["B", 0.2313, 0.3315, 0.937], ["O", 0.4769, 0.7592, 0.8596], ["B", 0.5313, 0.8833, 0.8742], ["O", 0.5123, 0.9924, 0.9614], ["O", 0.6401, 0.8569, 0.6588], ["Hf", 0.3327, 0.8807, 0.7887], ["O", 0.0511, 0.2543, 0.8563], ["Hf", 0.3081, 0.0927, 0.8365], ["O", 0.4579, 0.1438, 0.699], ["O", 0.1401, 0.7099, 0.7953], ["B", 0.3828, 0.6208, 0.8616], ["B", 0.8871, 0.3607, 0.8319], ["O", 0.3309, 0.4652, 0.9296], ["O", 0.0589, 0.7404, 0.8625], ["Hf", 0.417, 0.1423, 0.7473], ["Hf", 0.6436, 0.9788, 0.9374], ["O", 0.3998, 0.6494, 0.7109], ["O", 0.3307, 0.4417, 0.7546], ["O", 0.344, 0.0737, 0.7912], ["O", 0.9681, 0.4863, 0.8445], ["O", 0.846, 0.1562, 0.6554], ["Hf", 0.9735, 0.3196, 0.6794], ["O", 0.566, 0.5565, 0.9624], ["O", 0.7691, 0.2514, 0.8432], ["O", 0.0211, 0.0364, 0.7105], ["O", 0.9711, 0.055, 0.8873], ["O", 0.4584, 0.4618, 0.6542], ["Hf", 0.466, 0.8288, 0.6843], ["Hf", 0.8024, 0.7411, 0.7487], ["O", 0.8546, 0.7485, 0.8001], ["O", 0.5506, 0.6585, 0.9182], ["O", 0.9683, 0.4768, 0.655], ["O", 0.9926, 0.9306, 0.7579], ["Hf", 0.2397, 0.5484, 0.7448], ["B", 0.0265, 0.4037, 0.785], ["O", 0.8141, 0.6444, 0.6543], ["O", 0.4717, 0.0025, 0.6585], ["O", 0.3833, 0.3853, 0.7073]]}, "definitions": "The barrier for holes is the channel's valence edge less the insulator's, and that for electrons is the insulator's conduction edge less the channel's. By our own rule, the glass's valence edge passes over one filled level for every 20 anions, which in oxides usually puts it 0.2 to 0.7 eV under the highest, and with nitrogen can put it further. Its conduction edge passes over up to as many empty levels that are spread over fewer than ten atoms.", "run_times": ["r²SCAN and HSE06 on the channel's crystal (4 atoms): 11 s on 16 vCPUs (Intel Xeon).", "melt, quench and vibrations of the glass with PET-MAD, 6 runs (112 atoms): 1,293 to 2,456 s each on 4 vCPUs (AMD EPYC, Intel Xeon).", "r²SCAN relaxation of the glass in the DFT code, 6 runs (112 atoms): 254 to 1,064 s each on 16 vCPUs (AMD EPYC, Intel Xeon).", "levels of the glass in the DFT code, once with HSE06 and twice with dielectric-dependent PBE0, 6 runs (112 atoms): 406 to 943 s each on 16 vCPUs (AMD EPYC, Intel Xeon).", "melt and quench of the insulator on the channel with PET-MAD, 10 runs (289 atoms): 591 to 1,967 s each on 16 vCPUs (AMD EPYC, Intel Xeon).", "r²SCAN relaxation of the stack in the DFT code, 10 runs (379 atoms): 438 to 1,733 s each on 16 vCPUs (Intel Xeon)."]}